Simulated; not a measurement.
{"formula": "Sc6RuCu", "space_group": "I4/mmm", "property": "plasma frequency and Fermi velocity", "method": {"name": "r²SCAN", "program": "The DFT code and BoltzTraP2 26.3.1", "known_error": "In our tests on 28 metals, its plasma frequencies missed the measured ones by 13% in the median and were mostly too high, most of all in the magnets Fe and FeSn, at 1.7 and 2.6 times the measured."}, "notes": ["BoltzTraP2 interpolated the bands from 1020 irreducible k-points. The sums over the Fermi surface are at 300 K, without spin–orbit coupling. The plasma frequency is Drude's, unscreened. All electrons are taken to have one mean free path λ, which isn't calculated. Correlations that make electrons heavier are left out.", "These are the figures of the magnetic order that is given, and can change much with that order.", "The remaining notes are on the crystal's structure and ground state.", "r²SCAN can give a metal moments that are too large, or that the real one lacks, and can choose the wrong order."], "values": {"plasma_frequency_eV": 2.33, "rms_fermi_velocity_1e5_m_per_s": 2.32, "resistivity_times_mean_free_path_1e-16_ohm_m2": 24.1, "lowest_plasma_frequency_eV": 1.27, "highest_plasma_frequency_eV": 2.71, "resistivity_times_mean_free_path_along_best_axis_1e-16_ohm_m2": 18.6, "resistivity_times_mean_free_path_along_worst_axis_1e-16_ohm_m2": 58.5}, "structure": {"cell": {"a": 4.615, "c": 15.734}, "sites": [["Sc", "4e", 0, 0, 0.2472], ["Sc", "8g", 0, 0.5, 0.0983], ["Ru", "2a", 0, 0, 0], ["Cu", "2b", 0, 0, 0.5]], "relaxed_in": "r²SCAN", "starting_structure": "a calculated one from the Alexandria database"}, "ground_state": {"method": "r²SCAN", "program": "dft", "energy_above_hull_meV_per_atom": 70, "magnetic_order": "antiferromagnetic"}, "notes_on_the_results": {"notes": ["The plasma frequency is 2.71 eV in the ab plane and 1.27 along c, with a root mean square of 2.33. On their own k-mesh, these sums have 0.81 states per eV and atom at the Fermi level.", "The resistivity times λ is 18.6 × 10⁻¹⁶ Ω m² in the ab plane and 58.5 along c, with a harmonic mean of 24.1."]}, "run_times": {"this_property": ["r²SCAN single point with band energies, 11 runs (16 atoms, 288 k-points, spin-polarised): from 36 s (bands at 30 k-points) to 1.9 min (bands at 320 k-points) on 16 vCPUs (AMD EPYC), summing to 12 min.", "BoltzTraP2, band interpolation and Boltzmann transport, 5 runs (16 atoms, 24 bands): from 4 s (30 irreducible k-points) to 16 s (1,020 irreducible k-points) on 4 vCPUs (AMD EPYC), summing to 36 s.", "Together these used 3.3 vCPU-hours."]}}